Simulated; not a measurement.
{"formula": "Cu2CdSnSe2S2", "space_group": "Fmm2", "property": "point defect", "of": {"defect": "Mg on Cu's site"}, "method": {"name": "HSE06 supercell at one k-point, with the atoms held where r²SCAN left them after a search in PBEsol, and corrected for its size", "program": "VASP 6.6.1, with our DFT code for the band gap and the permittivities, and pydefect 0.10.1 for the correction"}, "notes": ["A shallow level's depth isn't the hybrid's own, since the model takes its mass and permittivity from the study in r²SCAN.", "The remaining notes are on the crystal's structure and ground state.", "r²SCAN puts Cu's and Ag's filled d levels too high, so such a compound's gap is typically 0.6 to 1.1 eV too narrow, and can close."], "caution": "Some of these results are doubtful; see the notes after them.", "structure": {"cell": {"a": 8.08, "b": 8.071, "c": 11.194}, "sites": [["Cu", "8b", 0.25, 0.25, 0], ["Cd", "4a", 0, 0, 0.2282], ["Sn", "4a", 0, 0, 0.7345], ["Se", "8d", 0.2464, 0, 0.8776], ["S", "8c", 0, 0.2393, 0.5976]], "relaxed_in": "r²SCAN", "starting_structure": "a calculated one from the Open Quantum Materials Database"}, "values": {"host_band_gap_eV": 0.86, "stable_charges": [1, 0], "transition_levels": [{"charges": "+1/0", "above_valence_band_eV": 0.86, "below_conduction_band_eV": 0.0, "kind": "shallow donor"}]}, "ground_state": {"method": "r²SCAN", "program": "our DFT code", "energy_above_hull_meV_per_atom": 20, "magnetic_order": "none"}, "notes_on_the_results": {"notes": ["Charges from +1 to −1 were calculated, in a supercell of 48 atoms whose images lie 10.6 Å apart. There, at one mean-value k-point, away from Γ, VASP relaxed ten defect structures with PBEsol, and then, with r²SCAN, the best at each charge that the defect held. A relaxation stops, often at its first step in the second functional, once it is predicted to gain under 4 meV more in the first or 8 meV in the second, and that gain is counted. One that runs out of steps may have up to 50 meV left. The size correction (after Kumagai and Oba) uses a static permittivity of 12.5 to 12.8 by axis, from our DFT code's perturbation theory with r²SCAN. That functional gives this crystal a direct gap of only 0.19 eV, so the permittivity is a rough one, from a coarse k-mesh that avoids the points of high symmetry.", "VASP then ran HSE06 on two of the defect's structures and on the perfect cell, with the atoms held. Those are the states that were stable in r²SCAN or might become so, and the hybrid hasn't tested any other charge. The valence-band top is the perfect cell's highest level, moved by r²SCAN's step from its k-point to the true top, and the gap of 0.9 eV is HSE06's by our DFT code. These values leave out spin–orbit coupling, which narrows the ground state's gap by 0.02 eV.", "As the Fermi level rises through the gap, the defect's charge goes from +1 to 0. (+1/0) is shallow: no deeper state of its electron was found, and a hydrogen-like model with a calculated band mass of 0.11 free-electron masses binds it by under 0.01 eV. No negative state was found to be stable in the gap.", "Counting from the valence-band top, the study from r²SCAN's energies, in the same gap, has (+1/0) shallow, under 0.01 eV from the conduction-band bottom by a hydrogen-like model.", "At a charge of +1, it has 2 S at 2.46 Å and 2 Se at 2.54 Å, where Cu had 2 S at 2.30 Å and 2 Se at 2.44 Å.", "In HSE06 some of the charge is in a band at a charge of 0, so that state is left out.", "At a charge of −1 the extra electrons spread widely from each of the search's usual starting structures that settled in PBEsol, whose conduction band lies too low. So four distorted starting structures were relaxed again at a k-point where that band lies 0.20 eV higher. None gave a settled structure with those electrons localised in the gap. A DX centre isn't ruled out.", "These further numbers aren't settled. A state at a charge of 0 isn't counted, since some of the charge is in a band. If it is counted, then by HSE06's own states, at +1 and 0, (+1/0) lies 0.80 eV inside the conduction band. The energy of so spread an electron depends on the cell. At its one k-point, the perfect crystal's lowest empty level lies 1.01 eV above the conduction-band bottom, and the electron gains up to 0.12 eV by exchange with itself.", "With so narrow a gap in r²SCAN the bands are far from parabolic, so the band mass is rough, and so is a shallow level's depth. Only the nearest neighbours are listed, so longer bonds may be left out."], "on_the_method": {"known_error": "Twenty donors' levels were 0.13 eV from measured ones on average, but the eight deeper than 0.1 eV were 0.3 off and the worst 1.2."}}, "run_times": {"this_property": ["Our DFT code, r²SCAN single point (8 atoms, 4×4×4 k-mesh): 8 s on 4 vCPUs (AMD EPYC).", "Our DFT code, HSE06 single point with band energies, 2 runs (8 atoms, 75 k-points): 71 s (bands at 2 k-points) and 96 s (bands at 4 k-points) on 16 vCPUs (AMD EPYC).", "Our DFT code, HSE06 single point (8 atoms, 75 k-points): 55 s on 16 vCPUs (AMD EPYC).", "Our DFT code, r²SCAN single point with band energies (8 atoms, 5×5×5 k-mesh, bands at 4 k-points): 13 s on 4 vCPUs (AMD EPYC).", "Our DFT code, r²SCAN DFPT permittivity and Born charges with their ground state (8 atoms, 4×4×4 k-mesh): 3.3 min on 16 vCPUs (AMD EPYC).", "Our DFT code, r²SCAN DFPT Γ-point phonons with their ground state (8 atoms, 4×4×4 k-mesh): 11 min on 16 vCPUs (AMD EPYC).", "pydefect, finite-size charge corrections, 10 runs: 2 to 3 s each on 4 vCPUs, summing to 28 s.", "Its runs, timed or not, include those on the perfect crystal, and the semilocal search for the defect's structures."]}}